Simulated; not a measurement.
{"formula": "Na2PaU2S6", "space_group": "C2/m", "property": "Bader charges", "method": {"name": "r²SCAN+rVV10, with Bader's analysis of the density", "program": "our DFT code", "known_error": "In our tests on over 100 crystals, our DFT code's and VASP's mean charges of an element differed by 0.01 e in the median, and by about 0.3 e at most, in perchlorates, where our DFT code's match a calculation with all the electrons."}, "notes": ["A Bader charge is not an oxidation state: in a salt it's usually smaller, and in an alloy it also counts how the atoms share the space.", "Our own script averages the atoms' charges, and gives any maximum of the density on a bond between two like atoms of a non-metal or metalloid to those atoms.", "The values leave out spin–orbit coupling.", "The remaining notes are on the crystal's structure and ground state.", "Few compounds of Pa have been made, so a missing competing phase is likelier than usual.", "A partly filled 5f shell has several states in r²SCAN, and a calculation can end in one that is up to 0.1 eV per atom above the lowest, with another gap and another ranking of the magnetic orders.", "The ground state's moments on protactinium and uranium are the spins alone, without the orbital moments that spin–orbit coupling brings. The real moments on protactinium and uranium, and their order, may be quite different, or they may vanish.", "r²SCAN puts the filled 5f levels of protactinium and uranium too high and the empty ones too low, so the real gap may be much wider than r²SCAN's.", "r²SCAN+rVV10 can choose the wrong magnetic order, or give one to a crystal that really has none."], "caution": "The crystal's structure or ground state is in some doubt; see the notes after the results.", "values": {"mean_charges_e": {"Na": 0.87, "Pa": 2.15, "U": 1.94, "S": -1.29}, "mean_basin_volumes_Å3": {"Na": 9.4, "Pa": 20.4, "U": 21.0, "S": 32.6}}, "structure": {"cell": {"a": 6.999, "b": 12.055, "c": 6.994, "beta": 109.28}, "sites": [["Na", "4g", 0, 0.1684, 0], ["Pa", "2c", 0, 0, 0.5], ["U", "4h", 0, 0.3358, 0.5], ["S", "4i", 0.245, 0, 0.2667], ["S", "8j", 0.2379, 0.166, 0.7303]], "relaxed_in": "r²SCAN+rVV10", "starting_structure": "a calculated one from the Alexandria database"}, "ground_state": {"method": "r²SCAN+rVV10", "program": "our DFT code", "energy_above_hull_meV_per_atom": 76, "magnetic_order": "ferromagnetic", "kind_of_order_is_decided_in_this_method": false}, "notes_on_the_results": {"notes": ["The remaining notes are on the crystal's structure and ground state.", "The magnetic order is undecided, since the lowest states are too close to rank with confidence.", "The gap depends on the order: in r²SCAN+rVV10 and on the same k-points, another state, with opposed spins and no net moment, has a gap of 0.27 eV."]}, "run_times": {"this_property": ["Our DFT code, r²SCAN+rVV10 single point with Bader charges (11 atoms, 288 k-points, spin-polarised): 1.9 min on 16 vCPUs (Intel Xeon)."]}}